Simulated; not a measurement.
{"formula": "Zr3Zn", "space_group": "Pm-3n", "property": "optical response and colour of a metal", "method": {"name": "r²SCAN", "program": "dft", "known_error": "In our tests on 21 metals, its reflectance near 633 nm missed the measured one by 4 percentage points in the median, but by 19 to 28 in copper, TiN and AuAl₂, and in an earlier test by 38 in VN."}, "notes": ["The spectrum is that of independent particles, without local fields or spin–orbit coupling. The free electrons' damping isn't calculated, but taken as 0.1 eV. The transitions between bands are smeared by 0.1 eV, and their lifetimes, which would smooth peaks and dips, are left out.", "A reflectance is a flat surface's at normal incidence, and the colour is that of its mirror reflection in daylight. They and ε are means over polarisations. The film is free-standing and has that mean ε, and the sunlight is AM1.5G. The sphere is far smaller than the wavelength, and a value for a range is a mean over photon energy. The dip is the lowest clear local minimum from 390 to 750 nm, and its place is only rough.", "The lowest plasmon is taken as the first energy at which ε₁ rises through zero with an ε₂ under 2, or under 5 if that zero is sharp. The strongest peak of energy loss can lie far higher. Over 8 eV ε₁ often grazes zero, so the plasmon can be many eV wide, and another zero could have counted. Its energy hasn't been tested against measurement."], "values": {"unscreened_plasma_energy_of_free_electrons_eV": 3.66, "lowest_plasmon_eV": 16.17, "interband_onset_eV": null, "reflectance_percent": {"450 nm": 66, "550 nm": 61, "633 nm": 67, "650 nm": 66}, "permittivity_at_633_nm": {"ε1": -12, "ε2": 25}, "dip_in_reflectance": {"wavelength_nm": 530, "reflectance_percent": 60}, "interband_ε2": {"0.5 eV": 92, "0.75 eV": 93, "1 eV": 53, "1.25 eV": 52, "1.5 eV": 39, "2 eV": 24, "3 eV": 11, "5 eV": 6.1}, "plasmonic_quality_−ε1/ε2_at_633_nm": 0.46, "colour_CIELAB": {"L*": 83, "a*": 5, "b*": -3, "C*": 5}, "sunlight_absorbed_by_an_opaque_piece_percent": 32, "daylight_through_a_10_nm_film_percent": 20, "absorption_of_a_small_sphere_in_water_um2_per_um3": {"400 to 700 nm": 14, "700 to 1350 nm": 3.4}, "mean_interband_ε2_from_800_to_2500_nm": 66}, "structure": {"cell": {"a": 5.485}, "sites": [["Zr", "6c", 0.25, 0, 0.5], ["Zn", "2a", 0, 0, 0]], "relaxed_in": "r²SCAN", "starting_structure": "a calculated one from the Alexandria database"}, "ground_state": {"method": "r²SCAN", "program": "dft", "energy_above_hull_meV_per_atom": 37, "magnetic_order": "none"}, "notes_on_the_results": {"notes": ["The mean ε₁ first rises through zero at 0.39 eV, but with an ε₂ of 104 that is too damped to count as a plasmon. The lowest zero that is sharp, or has little loss, is the plasmon at 16.17 eV.", "Up to 8 eV, the mean ε₂ of the transitions between bands has local peaks of 110 at 0.6 eV, 9.1 at 6.0 eV and 6.3 at 7.4 eV. It is already over 1 at 0.3 eV, the lowest energy that is looked at, so no onset is given. A clear window, in which it stays under 1 just above the plasmon, is looked for only where the plasmon lies under 5 eV.", "Between 0.5 and 5 eV, a small sphere of it in water absorbs with its most prominent peak at 4.88 eV, where its cross-section for each volume is 70 μm² per μm³ and ε is −0.65 + 6.1i. The sphere's plasmon needs ε₁ near −3.5 and a small ε₂."]}, "run_times": {"this_property": ["r²SCAN single point with independent-particle optics (8 atoms, 500 k-points, 127 bands, k·p interpolation between the k-points): 58 s on 4 vCPUs (AMD EPYC)."]}}